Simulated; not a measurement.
{"material": "amorphous Zn₀.₇Sc₀.₃O₁.₁₅ on 4H-SiC", "family": "amorphous insulators on GaN and silicon carbide", "design": {"channel": "4H-SiC", "host": "Zn", "guest": "Sc", "share": 0.3, "nitrogen": 0}, "what": "one periodic stack of amorphous Zn₀.₇Sc₀.₃O₁.₁₅ and 4H-SiC(0001), with two interfaces", "formula": "Sc16Zn38C120H24O74Si120", "method": "Quenched from the melt with the learned potential PET-MAD, and partly relaxed in r²SCAN with the channel's inner planes held. The barriers use this stack's line-up, HSE06 edges for the channel, and dielectric-dependent PBE0 edges for the vibrating glass. The channel is two mirrored halves, whose backs are capped with hydrogen and face each other across a gap.", "check_against_measurements": {"summary": "Barriers for holes were compared with 18 photoemission values from three groups, mostly of simple oxides on GaN. A change of insulator within one group's values was 0.63 eV off, against 1.03 eV for predicting no change, but among the metal oxides alone it was hardly better than predicting no change. Barriers for electrons failed the same check (1.6 eV off, no better than no change), and oxynitrides, the interface's own dipole and the other properties are unchecked.", "properties": {"barrier for holes": {"bar": "missed, with an error in a change of 0.63 eV, where 0.5 was allowed and predicting no change gives 1.03", "least_change_taken_as_resolved": "0.65 eV"}}, "failed": {"barrier for electrons": "an error in a change of 1.63 eV, against a bar of 0.50 and 1.60 for predicting no change"}}, "known_limit": "Against 12 measured cases on GaN and SiC, ten of this method's conduction edges were within about 0.8 eV, as often high as low. MgO's was about 3 eV too low, and that of an oxide of Al and Ti 1.5 eV too high. So a change in the barrier for electrons between insulators was no better than predicting none.", "caveats": ["By our own rule, a cell is partly crystallised if its cations' strongest Bragg peak is over half a perfect crystal's. Glassy ones have 0.15 to 0.4 of it, and some lie between.", "The hybrid's gaps of these glasses can miss those of real films by about 2 eV either way. Silica's is 9.9 eV against a measured 8.9 (Afanas'ev and Stesmans, 2000), and MgO's barriers on GaN are 2.3 eV for holes and 0.1 for electrons, against a measured 1.2 and 2.8 (Supardan and colleagues, 2019)."], "quench_ps": 15.0, "partly_crystallised": false, "strongest_bragg_peak_of_the_cations": 0.298, "barriers_ev": {"electrons": -1.177, "holes": 2.038}, "r2scan_gap_at_one_k_point_ev": 1.449, "largest_force_left_ev_angstrom": 0.089, "structure_from_learned_potential": {"lattice_angstrom": [[9.228, 5.328, 0.0], [-9.228, 5.328, 0.0], [0.0, 0.0, 45.94]], "sites_fractional": [["Si", 0.0018, 0.5014, 0.5959], ["Si", 0.1691, 0.8335, 0.5965], ["Si", 0.0019, 0.0013, 0.5966], ["Si", 0.1677, 0.3357, 0.5966], ["Si", 0.3366, 0.6681, 0.5957], ["Si", 0.335, 0.1686, 0.5976], ["Si", 0.4991, 0.5013, 0.5972], ["Si", 0.6705, 0.8359, 0.5971], ["Si", 0.5033, 0.0023, 0.5961], ["Si", 0.6654, 0.3335, 0.5978], ["Si", 0.8345, 0.6664, 0.5973], ["Si", 0.8353, 0.1683, 0.5967], ["C", 0.1685, 0.6683, 0.5825], ["C", 0.3349, 0.0016, 0.5834], ["C", 0.1687, 0.1676, 0.5834], ["C", 0.3336, 0.501, 0.5824], ["C", 0.5037, 0.8357, 0.5828], ["C", 0.5001, 0.3336, 0.5834], ["C", 0.6688, 0.6684, 0.5835], ["C", 0.8363, 0.0021, 0.5829], ["C", 0.6688, 0.169, 0.5832], ["C", 0.8329, 0.4995, 0.5834], ["C", 0.0019, 0.8341, 0.5833], ["C", 0.0005, 0.3343, 0.5826], ["Si", 0.1669, 0.667, 0.5416], ["Si", 0.3335, 0.0004, 0.542], ["Si", 0.1672, 0.1668, 0.5421], ["Si", 0.3333, 0.5, 0.5418], ["Si", 0.5009, 0.8337, 0.5418], ["Si", 0.4998, 0.3333, 0.5422], ["Si", 0.6671, 0.667, 0.5423], ["Si", 0.8338, 0.0005, 0.5419], ["Si", 0.6671, 0.1674, 0.5419], ["Si", 0.8327, 0.4995, 0.5421], ["Si", 0.0, 0.8333, 0.542], ["Si", 0.0001, 0.3335, 0.5417], ["C", 0.1667, 0.5, 0.5281], ["C", 0.3333, 0.8333, 0.5281], ["C", 0.1667, 1.0, 0.5281], ["C", 0.3333, 0.3333, 0.5281], ["C", 0.5, 0.6667, 0.5281], ["C", 0.5, 0.1667, 0.5281], ["C", 0.6667, 0.5, 0.5281], ["C", 0.8333, 0.8333, 0.5281], ["C", 0.6667, 1.0, 0.5281], ["C", 0.8333, 0.3333, 0.5281], ["C", 0.0, 0.6667, 0.5281], ["C", 0.0, 0.1667, 0.5281], ["Si", 0.1667, 0.5, 0.4869], ["Si", 0.3333, 0.8333, 0.4869], ["Si", 0.1667, 1.0, 0.4869], ["Si", 0.3333, 0.3333, 0.4869], ["Si", 0.5, 0.6667, 0.4869], ["Si", 0.5, 0.1667, 0.4869], ["Si", 0.6667, 0.5, 0.4869], ["Si", 0.8333, 0.8333, 0.4869], ["Si", 0.6667, 1.0, 0.4869], ["Si", 0.8333, 0.3333, 0.4869], ["Si", 0.0, 0.6667, 0.4869], ["Si", 0.0, 0.1667, 0.4869], ["C", 0.1667, 0.6667, 0.4732], ["C", 0.3333, 0.0, 0.4732], ["C", 0.1667, 0.1667, 0.4732], ["C", 0.3333, 0.5, 0.4732], ["C", 0.5, 0.8333, 0.4732], ["C", 0.5, 0.3333, 0.4732], ["C", 0.6667, 0.6667, 0.4732], ["C", 0.8333, 0.0, 0.4732], ["C", 0.6667, 0.1667, 0.4732], ["C", 0.8333, 0.5, 0.4732], ["C", 0.0, 0.8333, 0.4732], ["C", 0.0, 0.3333, 0.4732], ["Si", 0.1667, 0.6667, 0.4321], ["Si", 0.3333, 0.0, 0.4321], ["Si", 0.1667, 0.1667, 0.4321], ["Si", 0.3333, 0.5, 0.4321], ["Si", 0.5, 0.8333, 0.4321], ["Si", 0.5, 0.3333, 0.4321], ["Si", 0.6667, 0.6667, 0.4321], ["Si", 0.8333, 0.0, 0.4321], ["Si", 0.6667, 0.1667, 0.4321], ["Si", 0.8333, 0.5, 0.4321], ["Si", 0.0, 0.8333, 0.4321], ["Si", 0.0, 0.3333, 0.4321], ["C", 1.0, 0.5, 0.4185], ["C", 0.1667, 0.8333, 0.4185], ["C", 0.0, 0.0, 0.4185], ["C", 0.1667, 0.3333, 0.4185], ["C", 0.3333, 0.6667, 0.4185], ["C", 0.3333, 0.1667, 0.4185], ["C", 0.5, 0.5, 0.4185], ["C", 0.6667, 0.8333, 0.4185], ["C", 0.5, 1.0, 0.4185], ["C", 0.6667, 0.3333, 0.4185], ["C", 0.8333, 0.6667, 0.4185], ["C", 0.8333, 0.1667, 0.4185], ["Si", 1.0, 0.5, 0.3773], ["Si", 0.1667, 0.8333, 0.3773], ["Si", 0.0, 0.0, 0.3773], ["Si", 0.1667, 0.3333, 0.3773], ["Si", 0.3333, 0.6667, 0.3773], ["Si", 0.3333, 0.1667, 0.3773], ["Si", 0.5, 0.5, 0.3773], ["Si", 0.6667, 0.8333, 0.3773], ["Si", 0.5, 1.0, 0.3773], ["Si", 0.6667, 0.3333, 0.3773], ["Si", 0.8333, 0.6667, 0.3773], ["Si", 0.8333, 0.1667, 0.3773], ["C", 0.1667, 0.6667, 0.3636], ["C", 0.3333, 0.0, 0.3636], ["C", 0.1667, 0.1667, 0.3636], ["C", 0.3333, 0.5, 0.3636], ["C", 0.5, 0.8333, 0.3636], ["C", 0.5, 0.3333, 0.3636], ["C", 0.6667, 0.6667, 0.3636], ["C", 0.8333, 0.0, 0.3636], ["C", 0.6667, 0.1667, 0.3636], ["C", 0.8333, 0.5, 0.3636], ["C", 0.0, 0.8333, 0.3636], ["C", 0.0, 0.3333, 0.3636], ["H", 0.1667, 0.6667, 0.3403], ["H", 0.3333, 0.0, 0.3403], ["H", 0.1667, 0.1667, 0.3403], ["H", 0.3333, 0.5, 0.3403], ["H", 0.5, 0.8333, 0.3403], ["H", 0.5, 0.3333, 0.3403], ["H", 0.6667, 0.6667, 0.3403], ["H", 0.8333, 0.0, 0.3403], ["H", 0.6667, 0.1667, 0.3403], ["H", 0.8333, 0.5, 0.3403], ["H", 0.0, 0.8333, 0.3403], ["H", 0.0, 0.3333, 0.3403], ["Si", 0.0004, 0.5042, 0.9995], ["Si", 0.1674, 0.8366, 0.9999], ["Si", 0.0023, 0.0032, 0.0003], ["Si", 0.1664, 0.3374, 0.9993], ["Si", 0.334, 0.6682, 0.9989], ["Si", 0.3338, 0.1713, 1.0], ["Si", 0.5034, 0.5077, 0.9977], ["Si", 0.6669, 0.838, 0.0008], ["Si", 0.5011, 0.0047, 0.9999], ["Si", 0.6695, 0.3406, 0.0], ["Si", 0.8367, 0.6733, 0.9987], ["Si", 0.8349, 0.1715, 0.9998], ["C", 0.168, 0.6693, 0.0131], ["C", 0.334, 0.004, 0.0137], ["C", 0.1672, 0.171, 0.0134], ["C", 0.3345, 0.5024, 0.0127], ["C", 0.4989, 0.8361, 0.0135], ["C", 0.5011, 0.339, 0.0129], ["C", 0.6688, 0.6707, 0.013], ["C", 0.8353, 0.0045, 0.0137], ["C", 0.668, 0.1711, 0.0133], ["C", 0.8355, 0.506, 0.0134], ["C", 0.0016, 0.8371, 0.0137], ["C", 0.0011, 0.3375, 0.0135], ["Si", 0.1671, 0.6669, 0.0544], ["Si", 0.3334, 0.0007, 0.0546], ["Si", 0.1667, 0.1674, 0.0546], ["Si", 0.3337, 0.5003, 0.0542], ["Si", 0.4992, 0.8335, 0.0546], ["Si", 0.5001, 0.3346, 0.0543], ["Si", 0.6669, 0.6668, 0.0543], ["Si", 0.8337, 0.0007, 0.0548], ["Si", 0.6668, 0.1673, 0.0546], ["Si", 0.8337, 0.5011, 0.0545], ["Si", 0.0, 0.8335, 0.0547], ["Si", 0.0003, 0.3341, 0.0546], ["C", 0.1667, 0.5, 0.0684], ["C", 0.3333, 0.8333, 0.0684], ["C", 0.1667, 1.0, 0.0684], ["C", 0.3333, 0.3333, 0.0684], ["C", 0.5, 0.6667, 0.0684], ["C", 0.5, 0.1667, 0.0684], ["C", 0.6667, 0.5, 0.0684], ["C", 0.8333, 0.8333, 0.0684], ["C", 0.6667, 1.0, 0.0684], ["C", 0.8333, 0.3333, 0.0684], ["C", 0.0, 0.6667, 0.0684], ["C", 0.0, 0.1667, 0.0684], ["Si", 0.1667, 0.5, 0.1096], ["Si", 0.3333, 0.8333, 0.1096], ["Si", 0.1667, 1.0, 0.1096], ["Si", 0.3333, 0.3333, 0.1096], ["Si", 0.5, 0.6667, 0.1096], ["Si", 0.5, 0.1667, 0.1096], ["Si", 0.6667, 0.5, 0.1096], ["Si", 0.8333, 0.8333, 0.1096], ["Si", 0.6667, 1.0, 0.1096], ["Si", 0.8333, 0.3333, 0.1096], ["Si", 0.0, 0.6667, 0.1096], ["Si", 0.0, 0.1667, 0.1096], ["C", 0.1667, 0.6667, 0.1233], ["C", 0.3333, 0.0, 0.1233], ["C", 0.1667, 0.1667, 0.1233], ["C", 0.3333, 0.5, 0.1233], ["C", 0.5, 0.8333, 0.1233], ["C", 0.5, 0.3333, 0.1233], ["C", 0.6667, 0.6667, 0.1233], ["C", 0.8333, 0.0, 0.1233], ["C", 0.6667, 0.1667, 0.1233], ["C", 0.8333, 0.5, 0.1233], ["C", 0.0, 0.8333, 0.1233], ["C", 0.0, 0.3333, 0.1233], ["Si", 0.1667, 0.6667, 0.1644], ["Si", 0.3333, 0.0, 0.1644], ["Si", 0.1667, 0.1667, 0.1644], ["Si", 0.3333, 0.5, 0.1644], ["Si", 0.5, 0.8333, 0.1644], ["Si", 0.5, 0.3333, 0.1644], ["Si", 0.6667, 0.6667, 0.1644], ["Si", 0.8333, 0.0, 0.1644], ["Si", 0.6667, 0.1667, 0.1644], ["Si", 0.8333, 0.5, 0.1644], ["Si", 0.0, 0.8333, 0.1644], ["Si", 0.0, 0.3333, 0.1644], ["C", 1.0, 0.5, 0.178], ["C", 0.1667, 0.8333, 0.178], ["C", 0.0, 0.0, 0.178], ["C", 0.1667, 0.3333, 0.178], ["C", 0.3333, 0.6667, 0.178], ["C", 0.3333, 0.1667, 0.178], ["C", 0.5, 0.5, 0.178], ["C", 0.6667, 0.8333, 0.178], ["C", 0.5, 1.0, 0.178], ["C", 0.6667, 0.3333, 0.178], ["C", 0.8333, 0.6667, 0.178], ["C", 0.8333, 0.1667, 0.178], ["Si", 1.0, 0.5, 0.2192], ["Si", 0.1667, 0.8333, 0.2192], ["Si", 0.0, 0.0, 0.2192], ["Si", 0.1667, 0.3333, 0.2192], ["Si", 0.3333, 0.6667, 0.2192], ["Si", 0.3333, 0.1667, 0.2192], ["Si", 0.5, 0.5, 0.2192], ["Si", 0.6667, 0.8333, 0.2192], ["Si", 0.5, 1.0, 0.2192], ["Si", 0.6667, 0.3333, 0.2192], ["Si", 0.8333, 0.6667, 0.2192], ["Si", 0.8333, 0.1667, 0.2192], ["C", 0.1667, 0.6667, 0.233], ["C", 0.3333, 0.0, 0.233], ["C", 0.1667, 0.1667, 0.233], ["C", 0.3333, 0.5, 0.233], ["C", 0.5, 0.8333, 0.233], ["C", 0.5, 0.3333, 0.233], ["C", 0.6667, 0.6667, 0.233], ["C", 0.8333, 0.0, 0.233], ["C", 0.6667, 0.1667, 0.233], ["C", 0.8333, 0.5, 0.233], ["C", 0.0, 0.8333, 0.233], ["C", 0.0, 0.3333, 0.233], ["H", 0.1667, 0.6667, 0.2562], ["H", 0.3333, 0.0, 0.2562], ["H", 0.1667, 0.1667, 0.2562], ["H", 0.3333, 0.5, 0.2562], ["H", 0.5, 0.8333, 0.2562], ["H", 0.5, 0.3333, 0.2562], ["H", 0.6667, 0.6667, 0.2562], ["H", 0.8333, 0.0, 0.2562], ["H", 0.6667, 0.1667, 0.2562], ["H", 0.8333, 0.5, 0.2562], ["H", 0.0, 0.8333, 0.2562], ["H", 0.0, 0.3333, 0.2562], ["Zn", 0.5154, 0.8424, 0.6542], ["O", 0.2522, 0.0214, 0.7436], ["Sc", 0.1585, 0.331, 0.7127], ["O", 0.3369, 0.6668, 0.963], ["O", 0.8274, 0.3608, 0.9109], ["O", 0.8483, 0.6678, 0.6329], ["O", 0.251, 0.1967, 0.8041], ["O", 0.2984, 0.4537, 0.8461], ["O", 0.8476, 0.3567, 0.6809], ["Zn", 0.6798, 0.188, 0.6626], ["O", 0.8632, 0.8601, 0.6866], ["O", 0.7293, 0.1812, 0.749], ["O", 0.1173, 0.6384, 0.8514], ["Sc", 0.1732, 0.1603, 0.9356], ["O", 0.927, 0.7883, 0.7395], ["O", 0.9356, 0.2759, 0.8024], ["Sc", 0.9774, 0.3408, 0.9358], ["Zn", 0.8057, 0.6588, 0.7082], ["Sc", 0.117, 0.5794, 0.7683], ["O", 0.3314, 0.1754, 0.9642], ["O", 0.6501, 0.5007, 0.6884], ["Sc", 0.2867, 0.6787, 0.8869], ["O", 0.1484, 0.997, 0.9108], ["O", 0.0096, 0.1401, 0.8562], ["Zn", 0.3337, 0.4832, 0.9391], ["O", 0.3408, 0.6785, 0.631], ["Zn", 0.8083, 0.4969, 0.6594], ["O", 0.5077, 0.5263, 0.962], ["O", 0.8429, 0.174, 0.964], ["Zn", 0.8254, 0.508, 0.9416], ["O", 0.7718, 0.8645, 0.9109], ["O", 0.4979, 0.1804, 0.9058], ["O", 0.4258, 0.7541, 0.8518], ["Zn", 0.8577, 0.0373, 0.8877], ["Zn", 0.2056, 0.1551, 0.7634], ["O", 0.6767, 0.669, 0.8568], ["O", 0.4964, 0.0094, 0.9642], ["Zn", 0.4778, 0.5946, 0.8667], ["O", 0.8355, 0.1669, 0.6327], ["O", 0.6923, 0.9557, 0.8126], ["Sc", 0.318, 0.0213, 0.8873], ["O", 0.1576, 0.3287, 0.6318], ["Zn", 0.6272, 0.0297, 0.7801], ["O", 0.0344, 0.1403, 0.7432], ["Zn", 0.9587, 0.5269, 0.8828], ["Zn", 0.7335, 0.3596, 0.7536], ["O", 0.1788, 0.7022, 0.733], ["Zn", 0.5907, 0.7144, 0.9357], ["O", 0.9963, 0.6669, 0.685], ["O", 0.8715, 0.7254, 0.8136], ["Zn", 0.8752, 0.4031, 0.8163], ["Zn", 0.8561, 0.129, 0.8306], ["Zn", 0.355, 0.7253, 0.7143], ["Sc", 0.5036, 0.4717, 0.7237], ["Sc", 0.0824, 0.7762, 0.8268], ["O", 0.4372, 0.6362, 0.9067], ["Zn", 0.7061, 0.7789, 0.8177], ["O", 0.9199, 0.6603, 0.9063], ["O", 0.9025, 0.5067, 0.7803], ["O", 0.6591, 0.3312, 0.6338], ["Sc", 0.1802, 0.6492, 0.658], ["O", 0.9996, 0.1816, 0.9147], ["O", 0.1774, 0.9802, 0.6844], ["Sc", 0.0003, 0.831, 0.6592], ["O", 0.4591, 0.6292, 0.7241], ["O", 0.9914, 0.4963, 0.9637], ["O", 0.0247, 0.1808, 0.6826], ["Sc", 0.6715, 0.2393, 0.8808], ["O", 0.1724, 0.8325, 0.633], ["O", 0.3392, 0.3147, 0.6939], ["O", 0.1684, 0.8349, 0.9644], ["O", 0.3504, 0.8221, 0.6792], ["Sc", 0.8347, 0.0064, 0.662], ["Zn", 0.5938, 0.0473, 0.7175], ["Zn", 0.4769, 0.7044, 0.7643], ["O", 0.4982, 0.132, 0.6912], ["O", 0.0105, 0.5061, 0.6315], ["Zn", 0.2668, 0.6152, 0.8266], ["O", 0.7937, 0.4208, 0.8516], ["Zn", 0.7056, 0.5294, 0.8332], ["O", 0.119, 0.4779, 0.8997], ["Zn", 0.3298, 0.9221, 0.7673], ["O", 0.1644, 0.4947, 0.6855], ["Zn", 0.9978, 0.4967, 0.7072], ["O", 0.3318, 0.1635, 0.6342], ["O", 0.1839, 0.7722, 0.7927], ["O", 0.8474, 0.6805, 0.963], ["O", 0.6857, 0.5034, 0.7467], ["O", 0.3437, 0.3613, 0.754], ["O", 0.4934, 0.0994, 0.8535], ["Zn", 0.1802, 0.1898, 0.6561], ["Zn", 0.001, 0.3351, 0.6566], ["Zn", 0.8011, 0.7253, 0.8905], ["O", 0.671, 0.3479, 0.9645], ["Zn", 0.0244, 0.8261, 0.937], ["O", 0.4837, 0.0818, 0.7901], ["Sc", 0.3508, 0.0007, 0.6604], ["O", 0.5304, 0.3795, 0.8168], ["O", 0.6783, 0.852, 0.6327], ["Zn", 0.556, 0.9552, 0.846], ["Zn", 0.5077, 0.1855, 0.9465], ["O", 0.0511, 0.4075, 0.7393], ["O", 0.5053, 0.008, 0.6319], ["Zn", 0.3378, 0.1425, 0.71], ["O", 0.2049, 0.9752, 0.8443], ["Sc", 0.3852, 0.4342, 0.7982], ["Zn", 0.1267, 0.0959, 0.8352], ["Zn", 0.9291, 0.2302, 0.7615], ["Zn", 0.8398, 0.0041, 0.9457], ["O", 0.3156, 0.8521, 0.9054], ["Sc", 0.4206, 0.1629, 0.8195], ["O", 0.0073, 0.0041, 0.9642], ["O", 0.1611, 0.3366, 0.9628], ["Zn", 0.1176, 0.8368, 0.7207], ["O", 0.5651, 0.638, 0.7917], ["O", 0.7369, 0.098, 0.8675], ["O", 0.0003, 0.9973, 0.633], ["O", 0.2797, 0.5626, 0.7875], ["O", 0.2918, 0.3258, 0.9082], ["O", 0.4881, 0.8883, 0.7489], ["Sc", 0.1582, 0.3287, 0.8805], ["Zn", 0.5015, 0.3864, 0.66], ["Zn", 0.9473, 0.9684, 0.7217], ["Zn", 0.8352, 0.6554, 0.7729], ["Zn", 0.3363, 0.8356, 0.9468], ["O", 0.6714, 0.0064, 0.6828], ["O", 0.6707, 0.8523, 0.9655], ["O", 0.4922, 0.5028, 0.6317]]}, "structure_after_r2scan": {"lattice_angstrom": [[9.228, 5.328, 0.0], [-9.228, 5.328, 0.0], [0.0, 0.0, 45.94]], "sites_fractional": [["Si", 0.0021, 0.4982, 0.5951], ["Si", 0.1683, 0.8304, 0.5963], ["Si", 0.0001, 0.9984, 0.5966], ["Si", 0.1669, 0.3326, 0.5966], ["Si", 0.3359, 0.6656, 0.5955], ["Si", 0.3331, 0.1647, 0.5979], ["Si", 0.4965, 0.4982, 0.5971], ["Si", 0.669, 0.833, 0.597], ["Si", 0.5024, 0.9999, 0.5963], ["Si", 0.665, 0.3311, 0.5972], ["Si", 0.8331, 0.6636, 0.5969], ["Si", 0.834, 0.1652, 0.5968], ["C", 0.168, 0.6658, 0.5824], ["C", 0.3342, 0.999, 0.5836], ["C", 0.1677, 0.1652, 0.5836], ["C", 0.3323, 0.4985, 0.5824], ["C", 0.5026, 0.8336, 0.5829], ["C", 0.4991, 0.331, 0.5837], ["C", 0.667, 0.6652, 0.5837], ["C", 0.8348, 0.9995, 0.583], ["C", 0.6678, 0.1666, 0.5834], ["C", 0.8328, 0.4972, 0.5832], ["C", 0.001, 0.8316, 0.5834], ["C", 0.9998, 0.3311, 0.5826], ["Si", 0.1669, 0.6666, 0.5415], ["Si", 0.3333, 1.0, 0.542], ["Si", 0.1671, 0.1664, 0.5421], ["Si", 0.333, 0.4996, 0.5417], ["Si", 0.5007, 0.8334, 0.5418], ["Si", 0.4996, 0.3326, 0.5422], ["Si", 0.6667, 0.6665, 0.5422], ["Si", 0.8336, 0.9999, 0.5419], ["Si", 0.6669, 0.1668, 0.5419], ["Si", 0.8327, 0.4992, 0.5419], ["Si", 0.0001, 0.833, 0.542], ["Si", 0.9998, 0.3327, 0.5417], ["C", 0.1667, 0.5, 0.5281], ["C", 0.3333, 0.8333, 0.5281], ["C", 0.1667, 1.0, 0.5281], ["C", 0.3333, 0.3333, 0.5281], ["C", 0.5, 0.6667, 0.5281], ["C", 0.5, 0.1667, 0.5281], ["C", 0.6667, 0.5, 0.5281], ["C", 0.8333, 0.8333, 0.5281], ["C", 0.6667, 1.0, 0.5281], ["C", 0.8333, 0.3333, 0.5281], ["C", 0.0, 0.6667, 0.5281], ["C", 0.0, 0.1667, 0.5281], ["Si", 0.1667, 0.5, 0.4869], ["Si", 0.3333, 0.8333, 0.4869], ["Si", 0.1667, 1.0, 0.4869], ["Si", 0.3333, 0.3333, 0.4869], ["Si", 0.5, 0.6667, 0.4869], ["Si", 0.5, 0.1667, 0.4869], ["Si", 0.6667, 0.5, 0.4869], ["Si", 0.8333, 0.8333, 0.4869], ["Si", 0.6667, 1.0, 0.4869], ["Si", 0.8333, 0.3333, 0.4869], ["Si", 0.0, 0.6667, 0.4869], ["Si", 0.0, 0.1667, 0.4869], ["C", 0.1667, 0.6667, 0.4732], ["C", 0.3333, 0.0, 0.4732], ["C", 0.1667, 0.1667, 0.4732], ["C", 0.3333, 0.5, 0.4732], ["C", 0.5, 0.8333, 0.4732], ["C", 0.5, 0.3333, 0.4732], ["C", 0.6667, 0.6667, 0.4732], ["C", 0.8333, 0.0, 0.4732], ["C", 0.6667, 0.1667, 0.4732], ["C", 0.8333, 0.5, 0.4732], ["C", 0.0, 0.8333, 0.4732], ["C", 0.0, 0.3333, 0.4732], ["Si", 0.1667, 0.6667, 0.4321], ["Si", 0.3333, 0.0, 0.4321], ["Si", 0.1667, 0.1667, 0.4321], ["Si", 0.3333, 0.5, 0.4321], ["Si", 0.5, 0.8333, 0.4321], ["Si", 0.5, 0.3333, 0.4321], ["Si", 0.6667, 0.6667, 0.4321], ["Si", 0.8333, 0.0, 0.4321], ["Si", 0.6667, 0.1667, 0.4321], ["Si", 0.8333, 0.5, 0.4321], ["Si", 0.0, 0.8333, 0.4321], ["Si", 0.0, 0.3333, 0.4321], ["C", 1.0, 0.5, 0.4185], ["C", 0.1667, 0.8333, 0.4185], ["C", 0.0, 0.0, 0.4185], ["C", 0.1667, 0.3333, 0.4185], ["C", 0.3333, 0.6667, 0.4185], ["C", 0.3333, 0.1667, 0.4185], ["C", 0.5, 0.5, 0.4185], ["C", 0.6667, 0.8333, 0.4185], ["C", 0.5, 1.0, 0.4185], ["C", 0.6667, 0.3333, 0.4185], ["C", 0.8333, 0.6667, 0.4185], ["C", 0.8333, 0.1667, 0.4185], ["Si", 1.0, 0.5, 0.3773], ["Si", 0.1667, 0.8333, 0.3773], ["Si", 0.0, 0.0, 0.3773], ["Si", 0.1667, 0.3333, 0.3773], ["Si", 0.3333, 0.6667, 0.3773], ["Si", 0.3333, 0.1667, 0.3773], ["Si", 0.5, 0.5, 0.3773], ["Si", 0.6667, 0.8333, 0.3773], ["Si", 0.5, 1.0, 0.3773], ["Si", 0.6667, 0.3333, 0.3773], ["Si", 0.8333, 0.6667, 0.3773], ["Si", 0.8333, 0.1667, 0.3773], ["C", 0.1667, 0.6667, 0.3636], ["C", 0.3333, 0.0, 0.3636], ["C", 0.1667, 0.1667, 0.3636], ["C", 0.3333, 0.5, 0.3636], ["C", 0.5, 0.8333, 0.3636], ["C", 0.5, 0.3333, 0.3636], ["C", 0.6667, 0.6667, 0.3636], ["C", 0.8333, 0.0, 0.3636], ["C", 0.6667, 0.1667, 0.3636], ["C", 0.8333, 0.5, 0.3636], ["C", 0.0, 0.8333, 0.3636], ["C", 0.0, 0.3333, 0.3636], ["H", 0.1667, 0.6667, 0.3403], ["H", 0.3333, 0.0, 0.3403], ["H", 0.1667, 0.1667, 0.3403], ["H", 0.3333, 0.5, 0.3403], ["H", 0.5, 0.8333, 0.3403], ["H", 0.5, 0.3333, 0.3403], ["H", 0.6667, 0.6667, 0.3403], ["H", 0.8333, 0.0, 0.3403], ["H", 0.6667, 0.1667, 0.3403], ["H", 0.8333, 0.5, 0.3403], ["H", 0.0, 0.8333, 0.3403], ["H", 0.0, 0.3333, 0.3403], ["Si", 0.9983, 0.5008, 0.9994], ["Si", 0.1641, 0.8333, 0.0002], ["Si", 0.9998, 0.9997, 0.0009], ["Si", 0.1645, 0.3336, 0.9995], ["Si", 0.3315, 0.6644, 0.9987], ["Si", 0.3317, 0.168, 0.0003], ["Si", 0.5021, 0.5027, 0.9991], ["Si", 0.6642, 0.8352, 0.0008], ["Si", 0.4993, 0.0021, 0.0002], ["Si", 0.667, 0.3366, 0.0001], ["Si", 0.8333, 0.6695, 0.999], ["Si", 0.8324, 0.168, 0.0004], ["C", 0.166, 0.6664, 0.013], ["C", 0.3317, 0.0009, 0.0137], ["C", 0.1653, 0.168, 0.0135], ["C", 0.3328, 0.4993, 0.0127], ["C", 0.4968, 0.8332, 0.0134], ["C", 0.4995, 0.335, 0.0133], ["C", 0.6669, 0.6684, 0.0132], ["C", 0.833, 0.0013, 0.0138], ["C", 0.6663, 0.1686, 0.0135], ["C", 0.8333, 0.5029, 0.0132], ["C", 0.9987, 0.8335, 0.0137], ["C", 0.9996, 0.3349, 0.0134], ["Si", 0.1666, 0.6664, 0.0544], ["Si", 0.333, 0.0, 0.0547], ["Si", 0.1665, 0.167, 0.0548], ["Si", 0.3332, 0.4998, 0.0543], ["Si", 0.4988, 0.833, 0.0546], ["Si", 0.4999, 0.3337, 0.0545], ["Si", 0.6668, 0.6666, 0.0545], ["Si", 0.8333, 0.0002, 0.0549], ["Si", 0.6665, 0.1669, 0.0547], ["Si", 0.8334, 0.5007, 0.0545], ["Si", 0.9995, 0.8329, 0.0548], ["Si", 0.0001, 0.3337, 0.0546], ["C", 0.1667, 0.5, 0.0684], ["C", 0.3333, 0.8333, 0.0684], ["C", 0.1667, 1.0, 0.0684], ["C", 0.3333, 0.3333, 0.0684], ["C", 0.5, 0.6667, 0.0684], ["C", 0.5, 0.1667, 0.0684], ["C", 0.6667, 0.5, 0.0684], ["C", 0.8333, 0.8333, 0.0684], ["C", 0.6667, 1.0, 0.0684], ["C", 0.8333, 0.3333, 0.0684], ["C", 0.0, 0.6667, 0.0684], ["C", 0.0, 0.1667, 0.0684], ["Si", 0.1667, 0.5, 0.1096], ["Si", 0.3333, 0.8333, 0.1096], ["Si", 0.1667, 1.0, 0.1096], ["Si", 0.3333, 0.3333, 0.1096], ["Si", 0.5, 0.6667, 0.1096], ["Si", 0.5, 0.1667, 0.1096], ["Si", 0.6667, 0.5, 0.1096], ["Si", 0.8333, 0.8333, 0.1096], ["Si", 0.6667, 1.0, 0.1096], ["Si", 0.8333, 0.3333, 0.1096], ["Si", 0.0, 0.6667, 0.1096], ["Si", 0.0, 0.1667, 0.1096], ["C", 0.1667, 0.6667, 0.1233], ["C", 0.3333, 0.0, 0.1233], ["C", 0.1667, 0.1667, 0.1233], ["C", 0.3333, 0.5, 0.1233], ["C", 0.5, 0.8333, 0.1233], ["C", 0.5, 0.3333, 0.1233], ["C", 0.6667, 0.6667, 0.1233], ["C", 0.8333, 0.0, 0.1233], ["C", 0.6667, 0.1667, 0.1233], ["C", 0.8333, 0.5, 0.1233], ["C", 0.0, 0.8333, 0.1233], ["C", 0.0, 0.3333, 0.1233], ["Si", 0.1667, 0.6667, 0.1644], ["Si", 0.3333, 0.0, 0.1644], ["Si", 0.1667, 0.1667, 0.1644], ["Si", 0.3333, 0.5, 0.1644], ["Si", 0.5, 0.8333, 0.1644], ["Si", 0.5, 0.3333, 0.1644], ["Si", 0.6667, 0.6667, 0.1644], ["Si", 0.8333, 0.0, 0.1644], ["Si", 0.6667, 0.1667, 0.1644], ["Si", 0.8333, 0.5, 0.1644], ["Si", 0.0, 0.8333, 0.1644], ["Si", 0.0, 0.3333, 0.1644], ["C", 1.0, 0.5, 0.178], ["C", 0.1667, 0.8333, 0.178], ["C", 0.0, 0.0, 0.178], ["C", 0.1667, 0.3333, 0.178], ["C", 0.3333, 0.6667, 0.178], ["C", 0.3333, 0.1667, 0.178], ["C", 0.5, 0.5, 0.178], ["C", 0.6667, 0.8333, 0.178], ["C", 0.5, 1.0, 0.178], ["C", 0.6667, 0.3333, 0.178], ["C", 0.8333, 0.6667, 0.178], ["C", 0.8333, 0.1667, 0.178], ["Si", 1.0, 0.5, 0.2192], ["Si", 0.1667, 0.8333, 0.2192], ["Si", 0.0, 0.0, 0.2192], ["Si", 0.1667, 0.3333, 0.2192], ["Si", 0.3333, 0.6667, 0.2192], ["Si", 0.3333, 0.1667, 0.2192], ["Si", 0.5, 0.5, 0.2192], ["Si", 0.6667, 0.8333, 0.2192], ["Si", 0.5, 1.0, 0.2192], ["Si", 0.6667, 0.3333, 0.2192], ["Si", 0.8333, 0.6667, 0.2192], ["Si", 0.8333, 0.1667, 0.2192], ["C", 0.1667, 0.6667, 0.233], ["C", 0.3333, 0.0, 0.233], ["C", 0.1667, 0.1667, 0.233], ["C", 0.3333, 0.5, 0.233], ["C", 0.5, 0.8333, 0.233], ["C", 0.5, 0.3333, 0.233], ["C", 0.6667, 0.6667, 0.233], ["C", 0.8333, 0.0, 0.233], ["C", 0.6667, 0.1667, 0.233], ["C", 0.8333, 0.5, 0.233], ["C", 0.0, 0.8333, 0.233], ["C", 0.0, 0.3333, 0.233], ["H", 0.1667, 0.6667, 0.2562], ["H", 0.3333, 0.0, 0.2562], ["H", 0.1667, 0.1667, 0.2562], ["H", 0.3333, 0.5, 0.2562], ["H", 0.5, 0.8333, 0.2562], ["H", 0.5, 0.3333, 0.2562], ["H", 0.6667, 0.6667, 0.2562], ["H", 0.8333, 0.0, 0.2562], ["H", 0.6667, 0.1667, 0.2562], ["H", 0.8333, 0.5, 0.2562], ["H", 0.0, 0.8333, 0.2562], ["H", 0.0, 0.3333, 0.2562], ["Zn", 0.5139, 0.8356, 0.6543], ["O", 0.2364, 0.9997, 0.7436], ["Sc", 0.1455, 0.3099, 0.715], ["O", 0.3301, 0.6585, 0.9627], ["O", 0.8181, 0.3375, 0.9109], ["O", 0.8435, 0.6598, 0.6327], ["O", 0.2276, 0.1608, 0.8052], ["O", 0.2815, 0.4221, 0.8469], ["O", 0.8486, 0.3471, 0.6804], ["Zn", 0.6753, 0.1777, 0.6643], ["O", 0.8595, 0.8505, 0.6858], ["O", 0.7139, 0.1498, 0.7505], ["O", 0.0567, 0.5741, 0.8427], ["Sc", 0.1668, 0.1467, 0.9364], ["O", 0.905, 0.7568, 0.7382], ["O", 0.9127, 0.2448, 0.8044], ["Sc", 0.9713, 0.3297, 0.9367], ["Zn", 0.7996, 0.6495, 0.7036], ["Sc", 0.0997, 0.5598, 0.7688], ["O", 0.3286, 0.1717, 0.9644], ["O", 0.6304, 0.4855, 0.6929], ["Sc", 0.3036, 0.6603, 0.8957], ["O", 0.1388, 0.9819, 0.9114], ["O", 0.9898, 0.1106, 0.8569], ["Zn", 0.3372, 0.4682, 0.9406], ["O", 0.3397, 0.6745, 0.631], ["Zn", 0.8439, 0.4928, 0.6542], ["O", 0.509, 0.5138, 0.9632], ["O", 0.8387, 0.1681, 0.9645], ["Zn", 0.8222, 0.4981, 0.9417], ["O", 0.7851, 0.8409, 0.9127], ["O", 0.482, 0.1639, 0.9057], ["O", 0.3935, 0.719, 0.856], ["Zn", 0.8454, 0.01, 0.8892], ["Zn", 0.1859, 0.1283, 0.7641], ["O", 0.6587, 0.6377, 0.8571], ["O", 0.495, 0.007, 0.9645], ["Zn", 0.46, 0.5546, 0.8677], ["O", 0.8334, 0.1624, 0.6328], ["O", 0.6656, 0.9222, 0.8146], ["Sc", 0.3036, 0.9967, 0.8876], ["O", 0.1575, 0.3271, 0.632], ["Zn", 0.6102, 0.0013, 0.7814], ["O", 0.0137, 0.1132, 0.7441], ["Zn", 0.9452, 0.5001, 0.8822], ["Zn", 0.7043, 0.3188, 0.7583], ["O", 0.1552, 0.6731, 0.7317], ["Zn", 0.6191, 0.6913, 0.9387], ["O", 0.9878, 0.6546, 0.6831], ["O", 0.8463, 0.6962, 0.8122], ["Zn", 0.8898, 0.3991, 0.8197], ["Zn", 0.8295, 0.0993, 0.8325], ["Zn", 0.3305, 0.6877, 0.713], ["Sc", 0.4856, 0.4459, 0.7262], ["Sc", 0.0557, 0.747, 0.8241], ["O", 0.4548, 0.6153, 0.9091], ["Zn", 0.6851, 0.7471, 0.8176], ["O", 0.912, 0.6375, 0.9061], ["O", 0.8873, 0.4807, 0.7813], ["O", 0.6632, 0.3318, 0.6339], ["Sc", 0.1807, 0.6423, 0.6581], ["O", 0.9872, 0.1644, 0.9154], ["O", 0.173, 0.9601, 0.685], ["Sc", 0.0011, 0.8294, 0.6577], ["O", 0.4381, 0.6026, 0.7264], ["O", 0.9875, 0.4897, 0.9635], ["O", 0.0228, 0.1729, 0.6824], ["Sc", 0.6558, 0.2121, 0.8814], ["O", 0.1713, 0.8255, 0.633], ["O", 0.3199, 0.292, 0.6971], ["O", 0.1609, 0.8302, 0.9645], ["O", 0.348, 0.8109, 0.6801], ["Sc", 0.8357, 0.002, 0.6613], ["Zn", 0.5804, 0.0193, 0.718], ["Zn", 0.448, 0.676, 0.766], ["O", 0.4925, 0.116, 0.6925], ["O", 0.0113, 0.501, 0.6311], ["Zn", 0.2394, 0.5774, 0.8303], ["O", 0.7651, 0.3854, 0.8524], ["Zn", 0.6855, 0.4954, 0.8329], ["O", 0.1138, 0.4665, 0.8986], ["Zn", 0.3212, 0.9078, 0.7671], ["O", 0.1634, 0.4881, 0.6867], ["Zn", 0.9923, 0.4835, 0.7079], ["O", 0.3285, 0.1542, 0.6345], ["O", 0.1654, 0.7596, 0.7904], ["O", 0.8371, 0.6731, 0.9627], ["O", 0.6446, 0.4529, 0.7528], ["O", 0.3138, 0.3361, 0.7558], ["O", 0.4731, 0.0655, 0.8541], ["Zn", 0.2087, 0.2161, 0.6579], ["Zn", 0.0017, 0.3234, 0.657], ["Zn", 0.7907, 0.6962, 0.8888], ["O", 0.6675, 0.3415, 0.9644], ["Zn", 0.0109, 0.8143, 0.9372], ["O", 0.4753, 0.0692, 0.7897], ["Sc", 0.348, 0.9928, 0.6603], ["O", 0.5013, 0.3499, 0.8196], ["O", 0.676, 0.8459, 0.6327], ["Zn", 0.5326, 0.9185, 0.8482], ["Zn", 0.5033, 0.1805, 0.9463], ["O", 0.0369, 0.3855, 0.7406], ["O", 0.5051, 0.0043, 0.6324], ["Zn", 0.3273, 0.1224, 0.7103], ["O", 0.1803, 0.9386, 0.8455], ["Sc", 0.3606, 0.4049, 0.7994], ["Zn", 0.1021, 0.0594, 0.8359], ["Zn", 0.9157, 0.2099, 0.763], ["Zn", 0.8348, 0.9975, 0.9466], ["O", 0.3118, 0.8369, 0.9072], ["Sc", 0.4014, 0.1342, 0.8204], ["O", 0.0027, 0.9985, 0.9647], ["O", 0.1587, 0.3299, 0.9628], ["Zn", 0.1052, 0.8168, 0.7202], ["O", 0.5362, 0.6079, 0.7932], ["O", 0.715, 0.0613, 0.8699], ["O", 0.9948, 0.9897, 0.6328], ["O", 0.2557, 0.54, 0.79], ["O", 0.279, 0.3115, 0.9081], ["O", 0.4701, 0.8633, 0.7502], ["Sc", 0.1382, 0.3026, 0.8808], ["Zn", 0.5535, 0.4134, 0.6565], ["Zn", 0.9288, 0.9432, 0.7226], ["Zn", 0.8114, 0.6194, 0.7712], ["Zn", 0.3321, 0.8335, 0.9489], ["O", 0.6686, 0.9953, 0.6832], ["O", 0.6659, 0.8449, 0.9653], ["O", 0.4806, 0.4932, 0.6318]]}, "definitions": "The barrier for holes is the channel's valence edge less the insulator's, and that for electrons is the insulator's conduction edge less the channel's. By our own rule, the glass's valence edge passes over one filled level for every 20 anions, which in oxides usually puts it 0.2 to 0.7 eV under the highest, and with nitrogen can put it further. Its conduction edge passes over up to as many empty levels that are spread over fewer than ten atoms.", "run_times": ["r²SCAN and HSE06 on the channel's crystal (8 atoms): 8 s on 16 vCPUs (Intel Xeon).", "melt, quench and vibrations of the glass with PET-MAD, 6 runs (129 atoms): 2,349 to 2,525 s each on 4 vCPUs (AMD EPYC).", "r²SCAN relaxation of the glass in the DFT code, 6 runs (129 atoms): 140 to 908 s each on 16 vCPUs (AMD EPYC, Intel Xeon).", "levels of the glass in the DFT code, once with HSE06 and twice with dielectric-dependent PBE0, 6 runs (129 atoms): 448 to 1,075 s each on 16 vCPUs (AMD EPYC, Intel Xeon).", "melt and quench of the insulator on the channel with PET-MAD, 10 runs (296 atoms): 788 to 2,627 s each on 16 vCPUs (AMD EPYC, Intel Xeon).", "r²SCAN relaxation of the stack in the DFT code, 10 runs (392 atoms): 225 to 623 s each on 16 vCPUs (AMD EPYC, Intel Xeon)."]}